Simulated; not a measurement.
{"film": "amorphous In–Ga–Zn oxide (In:Ga:Zn = 1:1:4)", "defect": "one added H", "method": "Plane-wave PAW DFT in VASP 6.6.1, with the potentials In_d, Ga_d_GW, Zn, O and H, at 450 eV, in a periodic amorphous cell of about 72 metal atoms, made self-consistent at the one k-point (¼, ¼, ¼). Each run begins with a rough one in PBEsol, which in a charged cell gives a BRMIX warning, as it starts from neutral atoms. Every run is a single point at a structure that r²SCAN relaxed in our DFT code, in a cell that a learned potential had quenched. A defect's structure is a minimum from a search about one site. It needn't be the lowest there, nor its charge the stable one. The cell has one defect for about 100 O, and a uniform background cancels any charge. Its O are matched to the perfect film's by the least movement, which also names any vacant site, and a distance from the defect is from the nearest of that site and its H. r²SCAN and LAK are meta-GGAs, and HSE06 is a screened hybrid. A quadrupole coupling, as NMR sees it, is C_Q = eQV_zz/h, where V_zz is the largest principal value in size of the electric field gradient at the nucleus, with the atoms at rest and no spin. η is that tensor's asymmetry, from 0 to 1, and near 1 the sign of C_Q means little. Q is 2.85783 for ²H, −25.58 for ¹⁷O, 772 for ¹¹⁵In, 107 for ⁷¹Ga and 122 for ⁶⁷Zn, in mb (Pyykkö, Mol. Phys. 116, 1328, 2018), the last good to 8%. The cores are frozen, so their polarisation is left out. The atoms described are any H, any hydroxyl's O, the nearest metal to any H on metal and, where electrons are trapped, the nearby metal or pair of metals whose spheres gain most s electrons in r²SCAN. Beside an H, those must also match the metals that hold the electrons in our DFT code. If that leaves no O or no metal, the most changed one is added, which is that within 4 Å whose 1s level the defect moves most, up or down. In, Ga and Zn count as bonded to O within 2.65, 2.35 and 2.5 Å, and to H within 2.45, 2.2 and 2.25, and H to O within 1.3.", "film's_making": "The film is modelled by 6 cubic, periodic and stoichiometric cells of 156 atoms, with no surface and no hydrogen of their own. A learned potential cooled each from a melt, at 10 K/ps from 1,900 to 700 K, at no pressure. 2 more of this film's cells were dropped for beginning to crystallise. r²SCAN relaxed the cells to zero pressure, though a cube keeps a shear stress of about 1 GPa, and aged them: it put a vacancy (neutral, and +2) or a proton at each O, or a hydride beside each metal atom, relaxed, undid that and relaxed again, and kept any form that was over 0.04 eV lower with no O–O or metal–metal bond. A wider search can still find lower ones. A sputtered or ALD film isn't made so, and its structure may differ.", "known_errors": "Against PySCF's r²SCAN with all electrons in 11 small molecules, the gradients at In, Ga and Zn were on average 10 to 12% too small with the usual potentials, and 2 to 4% with semicore ones, which free the next s and p shells. With either they were about 4% too small at O, and 3% too large at H. In four cells of amorphous InGaZnO₄, semicore potentials raised In's by 10%, Ga's by 9% and Zn's by 4%. No value here is corrected for that. In five defects' cells with the usual potentials, a cutoff of 600 eV or four k-points moved an element's in r²SCAN by under 1% on average. No larger cell was tried, and no second code has repeated a film.", "lab_check": "Against seven measured couplings of Zn, Ga and O in crystalline oxides and hydroxides, r²SCAN's median miss was 20%, which misses our bar of 15%, LAK's 20% and HSE06's 18%. r²SCAN's were 20 to 26% too small at three Ga, 43% at the one Zn, and up to 17% too large at three O. With semicore potentials, which we tried afterwards, its median miss was 18%. We found none at In or H, or in a film.", "series": "Quadrupole couplings: added H atoms in amorphous In–Ga–Zn oxide (In:Ga:Zn = 1:1:4)", "cell": {"name": "cell 1, site 83", "atoms_with_no_defect": "In12 Ga12 Zn48 O84", "side_Å": 12.49, "film's_density_g/cm³": 5.7}, "charge": "−1", "hydrogen_is": "H on metal", "atoms_within_4_Å_of_the_defect_or_described_below,_by_their_numbers_in_this_cell,_xyz_in_Å": "H 156: 0.00 0.00 0.00; Ga 23: -1.36 -0.42 -0.56; Ga 21: 1.04 -1.18 1.70; O 111: 1.39 0.59 1.94; Zn 35: 0.08 1.90 1.56; O 83: 1.43 -2.03 0.07; O 117: -0.83 2.33 -0.26; O 125: -0.71 -1.65 2.15; O 130: -1.47 -2.26 -0.77; O 85: -1.72 0.16 -2.29; O 77: -2.81 -0.02 0.56; O 128: 1.78 -0.12 -2.29; Zn 54: -0.86 1.91 -2.18; Ga 17: 2.64 -1.23 -1.08; Zn 43: -2.20 -0.26 2.52; O 82: -1.73 1.77 2.40; Zn 40: 0.28 -3.44 -0.53; Zn 71: 3.01 1.44 1.10; In 3: -2.73 2.24 0.55; O 84: 3.61 -0.06 -0.04; Zn 53: 0.52 -0.76 -3.64; Zn 57: 0.69 3.68 -0.46; O 88: 0.79 2.86 -2.35; O 118: 2.57 2.80 -0.42; In 0: 2.71 1.76 -2.24; Zn 65: -2.06 -3.16 1.11", "about_this_form": ["This form came from a search for H on metal, which usually isn't the lowest at this charge: in r²SCAN a hydroxyl beside a metal–metal bond is often lower."], "nuclei": [{"nucleus": "²H of atom 156", "is": "an H on metal", "neighbours_(and_how_many_O_each_metal_has)": "Ga at 1.53 Å (3 O); nearest O at 2.46 and 2.48 Å", "C_Q_MHz": {"r²SCAN": 0.084, "LAK": 0.087, "HSE06": 0.084}, "η": {"r²SCAN": 0.06, "LAK": 0.07, "HSE06": 0.06}}, {"nucleus": "¹⁷O of atom 117", "is": "the most changed O within 4 Å", "neighbours_(and_how_many_O_each_metal_has)": "Zn at 1.96 Å (4 O), Zn at 2.04 Å (5 O), In at 2.07 Å (5 O), Zn at 2.08 Å (4 O)", "from_the_defect_Å": 2.49, "in_the_perfect_film": "Ga at 1.90 Å (4 O), Zn at 2.04 Å (4 O), Zn at 2.08 Å (4 O), In at 2.17 Å (5 O)", "moved_from_there_Å": 0.92, "in_the_perfect_film_in_r²SCAN": {"C_Q_MHz": -2.15, "η": 0.79}, "C_Q_MHz": {"r²SCAN": 3.86, "LAK": 3.59, "HSE06": 3.99}, "η": {"r²SCAN": 0.56, "LAK": 0.59, "HSE06": 0.57}}, {"nucleus": "⁷¹Ga of atom 23", "is": "the nearest metal to an H on metal", "neighbours": "O at 1.86, 1.86 and 1.87 Å; H at 1.53 Å; nearest metal Zn at 2.88 Å", "from_the_defect_Å": 1.53, "in_the_perfect_film": "O at 1.84, 1.84, 1.84 and 1.90 Å; nearest metal Zn at 2.77 Å", "moved_from_there_Å": 0.3, "in_the_perfect_film_in_r²SCAN": {"C_Q_MHz": 32.8, "η": 0.1}, "C_Q_MHz": {"r²SCAN": -24.1, "LAK": -24.0, "HSE06": -24.5}, "η": {"r²SCAN": 0.21, "LAK": 0.21, "HSE06": 0.22}}], "other_atoms_within_4_Å": {"columns": "the atom (and its neighbours), its distance from the defect in Å, C_Q in MHz in the perfect film in r²SCAN, the same here in r²SCAN, LAK and HSE06, and η here in r²SCAN", "rows": ["Ga 21 (4 O) 2.31 -8.0 -9.9 -10.0 -10.5 0.67", "O 111 (GaZn2) 2.46 3.85 3.78 3.53 3.90 0.97", "Zn 35 (4 O) 2.46 -24.7 -22.6 -23.0 -23.7 0.78", "O 83 (Ga2Zn) 2.48 5.58 6.15 5.86 6.27 0.24", "O 125 (GaZn3) 2.81 -2.45 -2.27 -2.15 -2.40 0.37", "O 130 (Ga2Zn2) 2.81 3.55 2.90 2.74 3.05 0.79", "O 85 (GaZn2) 2.87 3.65 3.61 3.44 3.76 0.56", "O 77 (InGaZn2) 2.87 -1.83 -2.01 -1.91 -2.10 0.90", "O 128 (InGaZn) 2.91 5.38 5.81 5.42 6.04 0.18", "Zn 54 (4 O) 3.02 37.1 23.9 24.3 24.4 0.82", "Ga 17 (4 O) 3.11 -12.0 -6.9 -6.8 -7.1 0.97", "Zn 43 (5 O) 3.36 -20.5 -18.8 -19.1 -19.1 0.30", "O 82 (InGaZn2) 3.45 2.56 2.44 2.42 2.47 0.53", "Zn 40 (4 O) 3.49 27.0 24.1 24.8 24.7 0.72", "Zn 71 (5 O) 3.52 -30.4 26.6 27.1 27.1 0.89", "In 3 (5 O) 3.57 327 -227 -224 -243 0.80", "O 84 (GaZn3) 3.62 -2.42 -2.86 -2.73 -2.99 0.17", "Zn 53 (4 O) 3.75 18.8 13.0 13.3 13.4 0.26", "Zn 57 (5 O, was 4 O) 3.77 23.1 16.2 16.6 16.5 0.59", "O 88 (InZn3) 3.79 2.51 1.76 1.75 1.79 0.58", "O 118 (InGaZn2) 3.83 2.23 2.40 2.32 2.49 0.14", "In 0 (5 O) 3.93 156 61 61 63 0.64", "Zn 65 (5 O) 3.94 13.5 15.0 15.4 15.3 0.44"]}, "run_times": ["r²SCAN ground state, with core levels and field gradients, in VASP, 2 runs (156 to 157 atoms): 553 to 739 s each on 16 vCPUs (AMD EPYC).", "LAK ground state, with core levels and field gradients, in VASP (157 atoms): 658 s on 16 vCPUs (Intel Xeon).", "HSE06 ground state, with core levels and field gradients, in VASP (157 atoms): 2,900 s on 16 vCPUs (Intel Xeon)."]}